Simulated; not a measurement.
{"fragment": "AlHBr", "formula": "AlHBr", "face": "D0₂₃-ZrAl₃(110)", "about": "Part of a network of reactions for the thermal atomic layer deposition of ZrAl3 on itself. The slab was cut from the crystal at rev-vdW-DF2's lattice (a = 4.007, c = 17.296 Å), and is 8.6 Å thick, with its lowest 57% of atoms held and Al outermost. In rev-vdW-DF2 it had the lowest surface energy of 26 endings of 5 low-index faces that aren't polar, each in its smallest cell, at chemical potentials midway between those of the film's equilibria with its two neighbouring solids. In rev-vdW-DF2's tests of this slab with Cl, CO and an adatom, a finer k-mesh than the energies' moved an energy of adsorption by up to 0.03 eV (1.9%), a wider cell (where the site was the same) by 0.01 eV (0.7%), and more held layers by 0.05 eV (3.6%), where the percentages are of those energies' mean size. The film is taken to be this form of the crystal, though it may grow in another, or be amorphous.", "method": "Plane-wave PAW DFT. rev-vdW-DF2 made the structures and vibrations, from starts that learned potentials proposed, and r²SCAN+rVV10, optB88-vdW and RPBE are single points on those structures. optB88-vdW is close kin to rev-vdW-DF2, so their agreement shows little, and RPBE has no dispersion, so it binds large fragments too weakly. A star marks what is adsorbed. Each fragment is alone in its cell on a clean face, where a film that grows is crowded and rough. Energies are electronic, with no zero-point energy unless they say so. The slab is Al66Zr18, with its lowest 48 atoms held, in a cell of 1.47 nm² by 25 Å, with a dipole correction. Its k-mesh is 2×2 shifted for structures and 3×3 shifted for energies, which are extrapolated from a Gaussian smearing of 0.2 eV. Each energy had a search for lower electronic states. rev-vdW-DF2's also tested for a magnet, and the other methods have spin only where it found one. Free molecules and solids were relaxed in rev-vdW-DF2 too, in cells and meshes of their own, and each method has one cutoff for them and the slab. Atoms count as bonded within 1.22 times the sum of their covalent radii plus 0.1 Å, and hollows of different stacking aren't told apart. Wavenumbers are with the slab held still, so by the reduced mass the stretch of a bond to one of its atoms is too low, by up to about half where that atom is much the lighter.", "search": "The learned potential PET-MAD relaxed 40 starts, which were made by docking it at random sites. It then tried 16 changes to the lowest. Another learned potential relaxed 96 more starts. DFT relaxed 5 of the proposed structures.", "known_errors": ["Against 9 binding energies of H, O and small molecules on Ru, Rh and Ir, derived from measurements, the mean absolute error was 0.33 eV (29% of the mean size) in rev-vdW-DF2, 0.49 (43%) in r²SCAN+rVV10, 0.33 (29%) in optB88-vdW and 0.29 (25%) in RPBE. In rev-vdW-DF2, all of them were too strong. RPBE's error is mostly that of NH₃ and two alkanes, which it binds too weakly or not at all. In rev-vdW-DF2, 7 differences between them of over 0.2 eV (0.61 on average) were 25% off, and 100% had the right sign. So rev-vdW-DF2 missed our pass mark (0.2 eV and 25%, with differences under 50% off and 85% right in sign). Trends between faces are barely tested. No measured case had a halogen, a precursor or a large ligand, or was on Mo or a compound.", "In all 26 whole reactions that were checked against tabulated enthalpies (of metal halides, carbonyls and RuO₄), all four methods put the way from the gaseous precursor to the film too far uphill, by a mean 1.6 to 1.9 eV a molecule (47% to 57% of the mean size). Their spread doesn't show this error, and how it's shared among the steps is unknown.", "A random 75 early fragments were searched again, about three times as hard and from another seed. In rev-vdW-DF2 that found a state over 0.1 eV lower (3% of a mean formation energy) in 6 of them, by at most 0.8 eV. The larger ones among them had had about 50 to 65 starts on PET-MAD, where later ones have 112."], "first_starts_that_became_something_else_on_PET-MAD": {"AlBr* + H*": 6, "AlH* + Br*": 2, "Al* + Br* + H*": 1}, "formation_energy_eV": {"reaction": "Al(solid) + HBr(g) → AlHBr*", "rev-vdW-DF2": -1.91, "r²SCAN+rVV10": -2.0, "optB88-vdW": -2.04, "RPBE": -1.59, "range": "0.45 eV, 24% of their mean size (0.13 eV without RPBE)", "signs": "agree"}, "in_rev-vdW-DF2": {"bonded": "Al to 3 Al and 1 Zr; H to 1 Al", "bonds_to_the_slab_Å": {"Al1–Al(s)": [2.66, 2.94, 2.95], "Al1–Zr(s)": [2.74], "H3–Al(s)": [1.77]}, "own_bonds_Å": {"Al1–Br2": 2.3, "Al1–H3": 1.78}, "bader_charge_e": -0.7, "bader_charges_e": {"Al1": 0.93, "Br2": -0.77, "H3": -0.86}, "work_function_eV": {"clean": 4.21, "with_it": 4.58}, "d_band_centre_of_the_bonded_atoms_when_clean_eV": 1.24, "largest_move_of_a_slab_atom_Å": 0.19, "wavenumbers_cm-1": "21 33 95 135 218 419 515 1134 1238", "poses_and_their_eV_above_it_on_the_structures_mesh": [["Al to 3 Al and 1 Zr; H to 1 Al", 0.0], ["Al to 4 Al and 1 Zr; Br to 1 Al", 0.04], ["Al to 4 Al and 1 Zr; Br to 1 Al", 0.05], ["Al to 3 Al and 1 Zr; Br to 1 Al; H to 1 Al", 0.21]], "structure_Å": "Al1 0.00 0.00 1.18; Br2 0.91 0.40 3.26; H3 -1.74 0.12 1.51; Zr(s) 0.48 -0.06 -1.51; Al(s) 0.94 -2.54 0.05; Al(s) -2.24 0.46 -0.16; Al(s) -0.11 2.54 -0.32"}, "run_times": ["a search for a fragment's poses with the learned potential PET-MAD (87 atoms): 208 s on 16 vCPUs (AMD EPYC).", "relaxations with a learned potential, and not DFT (87 atoms): 17 s on one shared H100.", "rev-vdW-DF2 relaxation of a slab, 6 runs (84 to 87 atoms): 34 to 70 s each on 16 vCPUs (AMD EPYC, Intel Xeon).", "rev-vdW-DF2 single point on a slab, with a search for lower electronic states, 4 runs (84 to 87 atoms): 63 to 306 s each on 16 vCPUs (AMD EPYC, Intel Xeon).", "r²SCAN+rVV10 single point on a slab, with a search for lower electronic states, 2 runs (84 to 87 atoms): 99 to 130 s each on 16 vCPUs (AMD EPYC).", "optB88-vdW single point on a slab, with a search for lower electronic states, 2 runs (84 to 87 atoms): 56 to 87 s each on 16 vCPUs (AMD EPYC, Intel Xeon).", "RPBE single point on a slab, with a search for lower electronic states, 2 runs (84 to 87 atoms): 31 to 124 s each on 16 vCPUs (AMD EPYC, Intel Xeon).", "rev-vdW-DF2 force constants of an adsorbate by finite differences in the DFT code (87 atoms): 260 s on 16 vCPUs (AMD EPYC)."]}